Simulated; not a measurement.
{"title": "Selective deposition: the packing of a layer of AcOH [acetic acid] on bare C54-TiSi₂(001)", "series": [{"series": "Selective deposition: a layer of AcOH [acetic acid] on each surface", "what_changes": "the surface"}, {"series": "Selective deposition: a layer of each inhibitor on bare C54-TiSi₂(001)", "what_changes": "the inhibitor"}], "layer": "a layer of C₂H₃O₂ and H from AcOH, held by O–Ti, O–Si and C–Si bonds", "equation": "AcOH → C₂H₃O₂* + H*", "notation": "A star marks what is bound to the surface. The bonds to the face that are named or listed are only those of each molecule's largest fragment.", "method": {"slab": "The slab was cut from the bulk crystal, with 4 atomic layers. The lowest 2 are held at the bulk's places. For this record DFT relaxed all but the 48 held atoms of the slab's 96 (Ti₃₂Si₆₄), in a periodic cell of 12.55 by 12.62 Å at 98° (1.57 nm²) that is 25 Å high.", "dft": "Plane-wave PAW DFT, with a cutoff of 540 eV (around which the plane waves fade out), a 2×2 mesh of k-points shifted from Γ by 0.5 and 0.5 of a step, Gaussian smearing of 0.2 eV and a dipole correction. Each gas is one molecule in a box, at the same cutoff. Structures were converged on r²SCAN+rVV10's own forces, nearly always to 0.04 eV/Å, and to 0.1 unless a doubt says otherwise, by our optimiser, in which a learned potential only chooses the next point. Each energy is then a single point with a search for lower electronic states, magnetic ones included. The values in optB88-vdW, rev-vdW-DF2 and RPBE are such single points on r²SCAN+rVV10's structures, and not those methods' own minima or saddles. RPBE has no dispersion term, so can put a state that dispersion binds, as it does a large adsorbed molecule, far too high.", "form": "Its form is the product of a first reaction on the clean face: scission of its O–H bond. Our rule on r²SCAN+rVV10's rates picked it as the likeliest to last, of the forms that were calculated.", "search": "Molecules were added one at a time, from 477 starts in all, which the potential PET-MAD (PET-MAD-S 1.6, learned from r²SCAN without spin), with D3(BJ) added, relaxed and ranked. In that search each took the lowest site that was left, and the earlier ones kept theirs, though DFT may have preferred other sites at each coverage. The best were also annealed from 450 K with a second learned potential. At each listed coverage DFT took a few steps from the best few of each search, and relaxed the lowest. A lower packing may exist."}, "known_errors": ["This method's transition states missed our check against measurements: r²SCAN+rVV10 put 18 of 19, mostly of small molecules on silicon and metals, lower against the gas than experiments do, and was off by 0.38 eV on average (76% of their mean size, or 3.7 decades in a rate at 250 °C), and rev-vdW-DF2 by 0.30 eV (59%). A second check judged r²SCAN+rVV10's mean errors by pass marks that we fixed beforehand. Its measurements are mostly of small molecules, and its desorptions mostly of weakly bound ones, near 200 K. The 55 free-energy barriers to desorption from metals were 22% off, mostly too high, which passes, but is no better than guessing one value for all (rev-vdW-DF2 was 30% off, mostly too low, and misses). Without Au and Ag r²SCAN+rVV10's error is 32%, which would miss. The 31 on bare oxides and graphite were 18% off, which passes (rev-vdW-DF2 was 29% off, and misses). The 20 prefactors of desorption were 1.5 decades off, mostly too high, which only just passes, but is no better than guessing one value for all. The 16 free-energy barriers to a first reaction on metals were 26% off, mostly too low, which misses (rev-vdW-DF2 was 26% off, mostly too low, and misses). The 14 free-energy barriers to a layer's decomposition on metals were 51% off, mostly too high, which misses, and is no better than guessing one value for all (rev-vdW-DF2 was 50% off, and misses). The worst was four times too high, in a perfect layer that left its fragments no free site, and 3 more layers gave no value. The 10 chances that a precursor reacts at a collision were 4.2 decades off, too high in 8, which misses, and is no better than guessing one value for all (rev-vdW-DF2 was 4.0 decades off, too high in 8, and misses). About half of those references are our estimates from the dose that saturates a face, whereas the calculation is for its best site. The 12 chances that H₂ or CH₄ reacts at a collision with a metal were 1.6 decades off, too high in 12, which passes (rev-vdW-DF2 was 1.0 decades off, too high in 10, and passes). The 43 full layers' densities were 27% off, which misses. On metals the outcome was right for 42 of 43 molecules that react on heating, and 18 of 27 that leave whole, which misses. Another 5 of its slowest cases hadn't ended. No rate was checked for a precursor of Mo, Ru or Hf, on a native oxide, or for any precursor on a layer.", "Of 30 random early layers that were searched again, twice as hard and from another seed, 28 (nine on conductors) were compared in r²SCAN+rVV10, as the other two had since been given another form. The full layer's count changed in 10 (36%), by one molecule in seven and by two in three, so its density is rough. At the same coverage the mean energy of adding moved by 0.05 eV on average (4% of its mean size), either way. The first molecule's moved by over 0.1 eV in five, and by 0.69 eV (32%) at most.", "This four-layer slab takes a slight (2×1) distortion, which is calculated and not a measured one.", "Every molecule takes one form, that of the first on the clean face, and counts only if it lies about as close to the face as that. Later reactions, such as further bonds to the face or cross-links, are left out, as are the barriers to adding each molecule. The cell holds a whole number of molecules, so the density comes in steps of 0.64 per nm². A real layer has disorder and gaps that so small a cell can't show.", "Energies are electronic ones, extrapolated to no smearing, with no zero-point, thermal or entropy terms and no spin–orbit coupling. They hold for this slab and coverage, and the slab's size wasn't varied for this case.", "These are calculated steps on ideal slabs, and no forecast of whether or where a film grows, even where the methods agree. A rule that we built on such steps called 22 of 50 published cases of selective deposition rightly (44%), where always saying “no selectivity” gets 25.", "The TiSi₂(001) slab isn't in its lowest form. The values here count from the slab as it was prepared, unless they say otherwise. We didn't test whether a state has taken a lower form."], "coverages": {"about": "An energy of adding is the equation's, for each molecule that was added since the row before, and is negative where that is favourable. Heights are those of each molecule's top atom above the clean face's four highest heavy atoms. The hidden share and the widest opening (a circle's diameter) are of the molecules' van der Waals spheres, seen from straight above. The spacing is the mean distance to the nearest molecule's foot. Charges are Bader's, for each molecule's largest fragment. All but the energies are r²SCAN+rVV10's.", "in_order": [{"molecules": 0, "per_nm2": 0.0, "dipole_e_Å": 0.05, "work_function_eV": 3.83}, {"molecules": 1, "per_nm2": 0.6, "energy_of_adding_eV": {"r²SCAN+rVV10": -2.67, "rev-vdW-DF2": -2.43, "optB88-vdW": -2.54, "RPBE": -1.09}, "bonds_to_the_face": {"C–Si": {"for_each_molecule": 1.0, "mean_Å": 1.96}, "O–Ti": {"for_each_molecule": 2.0, "mean_Å": 2.01}, "O–Si": {"for_each_molecule": 1.0, "mean_Å": 1.74}}, "heights_Å": [3.6], "spacing_Å": 12.5, "hidden_share": 0.15, "widest_opening_Å": 8.4, "charge_e": -2.12, "dipole_e_Å": 0.06, "work_function_eV": 3.81}, {"molecules": 2, "per_nm2": 1.3, "bonds_to_the_face": {"C–Si": {"for_each_molecule": 1.0, "mean_Å": 1.97}, "O–Ti": {"for_each_molecule": 2.0, "mean_Å": 2.02}, "O–Si": {"for_each_molecule": 1.0, "mean_Å": 1.74}}, "heights_Å": [3.6, 3.6], "spacing_Å": 4.3, "hidden_share": 0.3, "widest_opening_Å": 7.2, "charge_e": -2.1, "dipole_e_Å": 0.04, "work_function_eV": 3.83}, {"molecules": 3, "per_nm2": 1.9, "bonds_to_the_face": {"C–Si": {"for_each_molecule": 0.7, "mean_Å": 1.97}, "O–Ti": {"for_each_molecule": 1.7, "mean_Å": 2.02}, "O–Si": {"for_each_molecule": 1.0, "mean_Å": 1.78}}, "heights_Å": [3.5, 3.6, 4.5], "spacing_Å": 4.8, "hidden_share": 0.43, "widest_opening_Å": 6.4, "charge_e": -1.69, "dipole_e_Å": 0.34, "work_function_eV": 3.48}, {"molecules": 4, "per_nm2": 2.6, "bonds_to_the_face": {"C–Si": {"for_each_molecule": 0.8, "mean_Å": 1.96}, "O–Ti": {"for_each_molecule": 1.8, "mean_Å": 2.02}, "O–Si": {"for_each_molecule": 1.0, "mean_Å": 1.77}}, "heights_Å": [3.5, 3.6, 3.6, 4.6], "spacing_Å": 4.6, "hidden_share": 0.58, "widest_opening_Å": 3.6, "charge_e": -1.79, "dipole_e_Å": 0.26, "work_function_eV": 3.58}, {"molecules": 5, "per_nm2": 3.2, "is": "the full layer", "bonds_to_the_face": {"C–Si": {"for_each_molecule": 0.8, "mean_Å": 1.97}, "O–Ti": {"for_each_molecule": 1.8, "mean_Å": 2.03}, "O–Si": {"for_each_molecule": 1.0, "mean_Å": 1.77}}, "heights_Å": [3.6, 3.6, 3.6, 3.8, 4.5], "spacing_Å": 4.4, "hidden_share": 0.72, "widest_opening_Å": 2.6, "charge_e": -1.82, "dipole_e_Å": 0.14, "work_function_eV": 3.73}, {"molecules": 6, "per_nm2": 3.8, "is": "one more than the full layer", "bonds_to_the_face": {"C–Si": {"for_each_molecule": 0.7, "mean_Å": 1.97}, "O–Ti": {"for_each_molecule": 1.7, "mean_Å": 2.04}, "O–Si": {"for_each_molecule": 1.0, "mean_Å": 1.77}}, "heights_Å": [3.5, 3.6, 3.6, 3.9, 4.5, 4.5], "spacing_Å": 4.1, "hidden_share": 0.81, "widest_opening_Å": 2.0, "charge_e": -1.65, "dipole_e_Å": 0.3, "work_function_eV": 3.55}]}, "full_layer": {"criterion": "By our own criterion the layer is full once further molecules would each gain over 1.5 eV less than the first, on average. That is, roughly and within bounds of our own, how much more weakly a molecule could bind and still be taken up and stay at 200 °C.", "molecules": 5, "per_nm2": 3.2, "count_by_each_method_among_the_listed_coverages": {"r²SCAN+rVV10": 5, "rev-vdW-DF2": 6, "optB88-vdW": 6, "RPBE": 6}}, "values": [{"quantity": "the energy of adding the first molecule", "eV": {"r²SCAN+rVV10": -2.67, "rev-vdW-DF2": -2.43, "optB88-vdW": -2.54, "RPBE": -1.09}, "agreement": "The slab's 3 methods with dispersion agree on the sign, and span 0.24 eV, or 9% of r²SCAN+rVV10's value. RPBE, without dispersion, has the same sign as r²SCAN+rVV10."}, {"quantity": "the mean energy of adding a molecule, up to the full layer", "eV": {"r²SCAN+rVV10": -2.4, "rev-vdW-DF2": -2.21, "optB88-vdW": -2.31, "RPBE": -0.88}, "agreement": "The slab's 3 methods with dispersion agree on the sign, and span 0.19 eV, or 8% of r²SCAN+rVV10's value. RPBE, without dispersion, has the same sign as r²SCAN+rVV10."}], "notes": ["On a 3×3 mesh of k-points, r²SCAN+rVV10 moves the first molecule's energy by -0.05 eV (2%).", "On a 3×3 mesh of k-points, r²SCAN+rVV10 moves the full layer's mean energy by +0.00 eV (0%)."], "structure": {"about": "The full layer as r²SCAN+rVV10 relaxed it, in Å, without the hydrogens on carbon. The vacuum lies along +z.", "cell_in_the_plane": [[12.55, 0.0], [-1.76, 12.49]], "molecules": ["C 13.00 9.09 15.32; C 12.35 9.17 13.96; O 12.11 7.74 13.51; O 11.15 9.81 13.99; H 8.33 4.21 13.51", "C 1.20 0.27 15.29; C 1.92 0.19 13.97; O 2.11 1.62 13.48; O 3.14 -0.38 14.09; H -1.65 5.31 13.67", "C 4.09 6.04 15.31; C 3.39 6.06 13.97; O 3.25 4.63 13.50; O 2.14 6.58 14.10; H 9.68 2.20 13.51", "C 7.62 8.84 16.46; C 7.44 8.60 15.00; O 8.51 8.28 14.34; O 6.32 8.71 14.46; H 6.13 4.95 13.53", "C 4.02 13.52 15.49; C 4.64 13.09 14.19; O 6.03 13.16 14.23; O 4.25 11.71 13.90; H 11.75 1.49 13.51"], "atoms_of_the_face_that_they_are_bonded_to": "Ti 0.43 2.32 12.36; Ti 2.48 11.76 12.55; Ti 9.37 5.39 12.37; Ti 5.93 8.68 12.43; Ti 4.93 3.95 12.38; Ti 8.61 0.86 12.53; Ti 1.22 7.00 12.49; Ti 10.08 10.13 12.45; Si 3.40 1.86 12.34; Si 5.02 11.08 12.45; Si -0.59 4.80 12.49; Si 8.50 7.84 12.56; Si 7.55 3.39 12.33; Si 11.22 0.29 12.40; Si 4.32 6.80 12.42; Si 0.91 9.71 12.42; Si 10.40 2.88 12.29; Si -0.79 12.04 12.38; Si 6.69 6.03 12.37; Si 1.95 4.41 12.34; Si 5.84 1.51 12.52; Si 10.86 7.47 12.35"}, "run_times": ["search for a layer's packing with the learned potential PET-MAD and D3(BJ), 9 runs (104 to 168 atoms): 206 to 586 s each on 32 vCPUs (AMD EPYC, Intel Xeon).", "r²SCAN+rVV10 relaxation, with the learned potential PET-MAD choosing the steps, 3 runs (96 to 128 atoms): 109 to 183 s each on 16 vCPUs (AMD EPYC, Intel Xeon).", "r²SCAN+rVV10 single point, with a search for lower electronic states, 14 runs (96 to 160 atoms): 490 to 2,873 s each on 16 vCPUs (AMD EPYC, Intel Xeon).", "anneals by molecular dynamics, and relaxations with a learned potential, and not DFT, 8 runs (104 to 160 atoms): 58 to 193 s each on one shared H100.", "r²SCAN+rVV10 start of a relaxation, with the learned potential PET-MAD choosing the steps, 40 runs (104 to 160 atoms): 83 to 731 s each on 16 vCPUs (AMD EPYC, Intel Xeon).", "r²SCAN+rVV10 relaxation of a molecule in the DFT code, with the learned potential PET-MAD choosing the steps (8 atoms): 28 s on 8 vCPUs (AMD EPYC).", "r²SCAN+rVV10 single point of a molecule in the DFT code, with a search for lower electronic states (8 atoms): 28 s on 8 vCPUs (AMD EPYC).", "search for a layer's weakest molecule with the learned potential PET-MAD and D3(BJ) (136 atoms): 48 s on 16 vCPUs (Intel Xeon).", "rev-vdW-DF2 single point, with a search for lower electronic states, 8 runs (96 to 144 atoms): 251 to 743 s each on 16 vCPUs (AMD EPYC, Intel Xeon).", "optB88-vdW single point, with a search for lower electronic states, 8 runs (96 to 144 atoms): 265 to 1,057 s each on 16 vCPUs (AMD EPYC, Intel Xeon).", "RPBE single point, with a search for lower electronic states, 8 runs (96 to 144 atoms): 211 to 815 s each on 16 vCPUs (AMD EPYC, Intel Xeon).", "rev-vdW-DF2 single point of a molecule in the DFT code, with a search for lower electronic states (8 atoms): 15 s on 8 vCPUs (AMD EPYC).", "optB88-vdW single point of a molecule in the DFT code, with a search for lower electronic states (8 atoms): 16 s on 8 vCPUs (AMD EPYC).", "RPBE single point of a molecule in the DFT code, with a search for lower electronic states (8 atoms): 12 s on 8 vCPUs (AMD EPYC)."]}